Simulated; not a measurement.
{"material": "amorphous Sn₁₄As₅Se₇₂Te₉", "nominal_atomic_percent": {"As": 5.0, "Se": 72.0, "Sn": 14.0, "Te": 9.0}, "how_its_cells_were_made": "A learned potential (a NEP) cooled 6 melts of about 100 atoms (starting temperature 1200 K) at 0.7 K/ps, under 0.3 GPa, and another, PET-MAD, annealed them. VASP, in r²SCAN+rVV10 without spin, then relaxed each glass's atoms and volume at 0 K. The melts were cooled under a load, which was chosen to bring six trial glasses near their measured densities. So fast a quench leaves more disorder than a real glass has, and the composition may really crystallise or unmix.", "cell": "Number 3 of 6. One cell's values scatter about the glass's.", "atoms_in_the_cell": {"As": 4, "Se": 71, "Sn": 14, "Te": 9}, "structure": {"method": "A learned potential's quench, last relaxed in r²SCAN+rVV10 by our DFT code.", "cubic_cell_side_angstrom": 14.693, "positions_angstrom": {"As": [[1.83, 2.49, 2.17], [3.49, 6.61, 9.5], [8.48, 11.82, 10.94], [4.0, 0.62, 8.47]], "Se": [[8.31, 2.66, 4.08], [14.58, 1.77, 6.34], [10.25, 9.02, 5.77], [8.06, 2.91, 13.27], [1.24, 5.83, 4.23], [13.81, 1.18, 0.41], [11.84, 13.81, 1.65], [12.52, 12.5, 5.39], [11.85, 10.14, 9.7], [14.09, 2.71, 2.25], [4.76, 12.44, 3.22], [12.37, 2.94, 10.64], [5.82, 14.45, 14.55], [8.0, 8.09, 10.86], [10.09, 10.47, 13.62], [10.99, 14.6, 13.16], [8.54, 7.87, 1.82], [8.96, 4.0, 2.25], [13.27, 3.91, 8.68], [11.66, 14.01, 9.41], [3.04, 3.72, 7.78], [8.43, 6.58, 12.64], [5.09, 7.44, 7.91], [0.36, 10.22, 6.79], [7.78, 14.41, 1.3], [6.37, 7.64, 0.93], [10.0, 3.03, 10.47], [1.18, 4.22, 11.47], [2.85, 11.07, 14.54], [10.03, 13.49, 3.07], [2.99, 7.2, 1.4], [7.82, 10.98, 13.19], [12.13, 6.89, 0.15], [6.19, 1.56, 8.69], [10.79, 2.81, 1.45], [8.59, 14.13, 7.25], [3.95, 14.38, 10.72], [11.44, 7.09, 6.29], [14.47, 8.84, 4.99], [3.59, 8.63, 10.81], [5.03, 3.18, 1.69], [10.47, 4.16, 6.92], [8.35, 4.12, 5.88], [5.1, 10.17, 2.56], [3.84, 9.1, 6.7], [7.06, 7.23, 4.89], [0.78, 11.5, 11.43], [12.54, 6.91, 11.24], [7.44, 11.19, 5.53], [2.54, 14.21, 14.08], [7.03, 4.66, 9.57], [12.28, 5.4, 13.04], [10.86, 1.85, 7.29], [2.59, 0.56, 3.37], [14.61, 0.8, 11.72], [6.62, 10.92, 9.69], [5.2, 5.81, 4.57], [11.9, 6.23, 4.08], [1.68, 8.26, 12.14], [0.33, 13.19, 8.33], [11.49, 10.22, 2.06], [4.31, 3.09, 12.17], [4.39, 13.45, 6.98], [9.44, 11.16, 2.62], [4.74, 5.34, 12.83], [13.65, 9.75, 13.81], [1.34, 5.64, 0.72], [0.47, 11.75, 2.4], [1.39, 6.89, 8.28], [7.6, 14.08, 10.98], [2.44, 3.84, 4.17]], "Sn": [[12.55, 11.62, 11.82], [9.9, 0.48, 10.92], [14.5, 5.77, 10.0], [2.67, 13.0, 1.84], [9.83, 7.96, 14.27], [13.85, 13.84, 3.52], [1.46, 13.81, 10.54], [12.27, 10.16, 4.54], [5.72, 9.4, 4.95], [2.23, 5.93, 13.04], [5.04, 5.72, 1.99], [9.39, 1.21, 14.67], [6.67, 12.47, 7.61], [5.76, 2.24, 14.12]], "Te": [[8.69, 6.47, 9.01], [1.29, 1.72, 13.75], [5.43, 3.8, 7.5], [13.66, 4.63, 4.84], [10.22, 12.3, 8.16], [1.29, 14.38, 6.26], [14.14, 9.14, 8.91], [12.26, 1.44, 5.22], [0.43, 11.78, 14.12]]}}, "density": {"method": "The volume that VASP's r²SCAN+rVV10 gave after the learned potential's quench.", "known_error": "It was about 4% under the measured density in 32 chalcogenide glasses and films.", "g_per_cm3": 4.56}, "thermal_conductivity": {"method": "Calculated by the harmonic theory of Allen and Feldman, in r²SCAN+rVV10 without spin, by our plane-wave PAW DFT code. That relaxed the cell's atoms again at its volume, to 0.003 eV/Å, and found its force constants by perturbation theory, at 300 eV and Γ. They were interpolated to 4×4×4 wavevectors, with the long-ranged forces of the Born charges. A mode's diffusivity sums its couplings to the others by the heat flux, and we gave that sum's delta function a Gaussian's standard deviation of 0.33 meV, which is four spacings of the lower half of the modes. The modes have Bose–Einstein statistics, and the structure is frozen at every temperature. Anharmonicity, the long free paths of sound waves, any electrons' heat and a film's interfaces are left out.", "known_error": "It usually reads low, and it failed its check on changes. For about 35 chalcogenide glasses and films at room temperature, it gave a median of about 0.75 of the measured value, and 0.6 to 1.15 for eight in ten. Most bulk selenides read about 0.7, as did Ge₂Sb₂Te₅, the best-measured film, while one laboratory's films and two Te-rich glasses mostly read high. It followed the changes among bulk Ge–Ga–Se glasses, but among like tellurides it did worse than assuming none. Other temperatures are unchecked, and many such glasses soften or crystallise below 600 K.", "at_300_k_w_per_m_k": 0.14, "along_x_y_and_z_at_300_k_w_per_m_k": [0.132, 0.142, 0.146], "by_temperature_w_per_m_k": {"100 K": 0.129, "150 K": 0.135, "200 K": 0.138, "250 K": 0.139, "300 K": 0.14, "400 K": 0.141, "500 K": 0.141, "600 K": 0.141}}, "dielectric_response": {"method": "Perturbation theory in r²SCAN+rVV10 by our DFT code, on one shifted k-point, with the ions' part from the harmonic modes at Γ. One soft mode can dominate that part in a cell.", "known_error": "These weren't checked against measurements, and defect levels in a quenched cell's gap can inflate them. In 99 chalcogenide cells the electronic constant was a median 6% above that of a method in VASP, and the static one 9%. In this cell, the program warned that the k-points may be too few for this response.", "electronic_dielectric_constant": 8.67, "static_dielectric_constant": 12.7, "mean_born_charges_e": {"As": 1.79, "Se": -0.88, "Sn": 2.93, "Te": 1.6}}, "run_times": ["r²SCAN+rVV10 relaxation, perturbation theory with a field and Allen–Feldman sums in our DFT code (98 atoms): 1,249 s on 16 vCPUs (AMD EPYC)."]}